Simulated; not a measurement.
{"formula": "C12H13CdI2N5", "space_group": "P-1", "property": "relaxed structure and formation energy", "method": {"name": "r²SCAN+rVV10", "program": "dft", "known_error": "On molecular and organic crystals with hydrogen in our tests, none with a Hubbard U, it put 14 formation energies 0.1 eV per atom below their measured enthalpies, and made volumes 5% too small, on average. Its competing phases and elements may have used any of our builds. Put on one zero, their energies agreed within 0.13 meV per atom in nine of ten, but about one magnetic run in fifty ended in another state."}, "notes": ["The values with spin–orbit coupling rest on a further run, with no atom moved. All the others leave it out.", "The hull is built from a list of measured and predicted phases of these elements, in the same method. Most of those were relaxed by a learned potential and then loosely by DFT, which in a few left the potential's cell as it was.", "The formation energy leaves out zero-point energy, which matters with so much hydrogen.", "The cohesive energy is relative to free atoms, and not to free molecules.", "An organic compound can lie far above the hull and still keep, since its bonds change only over high barriers.", "The groups are judged by their atoms' distances, and leave out bonds to metals.", "A label such as C1 counts that element's sites, in the structure's order.", "The formation energy is relative to hcp Cd, graphite, N₂ molecules, H₂ molecules and solid I₂.", "Our list of phases has no other structure of this formula, so none was compared.", "In a crystal of molecules, the gap in r²SCAN+rVV10 was typically 35 to 45% narrower than by G₀W₀ in our tests.", "With spin–orbit coupling a gap in r²SCAN+rVV10 is usually too narrow, so it needn't be nearer the real one than the gap without."], "caution": "Some of these results are doubtful; see the notes after them.", "values": {"formation_energy_eV_per_atom": -0.07, "energy_above_hull_meV_per_atom": 212, "cohesive_energy_eV_per_atom": 4.65, "band_gap_eV": 2.64, "gap_is_direct": false, "least_direct_gap_eV": 2.69, "density_g_per_cm3": 2.42, "volume_Å3_per_atom": 12.35, "magnetic_order": "none", "formation_energy_with_spin_orbit_eV_per_atom": -0.069, "band_gap_with_spin_orbit_eV": 2.5, "least_direct_gap_with_spin_orbit_eV": 2.5, "covalent_groups_of_non_metals_per_formula_unit": {"C12H13N5": 1}, "dimensions_of_bonding": 0, "is_polar": false, "nearest_neighbours_Å": {"C–H": 1.08, "N–N": 1.3, "C–N": 1.33, "Cd–N": 2.24, "Cd–I": 2.7}, "neighbours": {"Cd": "2 N at 2.24 and 2.29 Å (98° apart) and 2 I at 2.70 and 2.73 Å [CdN₂I₂ tetrahedron, angles 98 to 119°; 1 more N at 3.03 Å]", "C1": "2 H at 1.09 Å (110° apart) and 2 N at 1.45 Å (N–C–N 111°)", "C2 and C3": "1 H at 1.08 Å, 1 C at 1.36 Å and 1 N at 1.38 Å (C–C–N 106 to 109°)", "C4": "2 N at 1.33 and 1.36 Å and 1 C at 1.49 Å", "C5": "3 H at 1.09 Å and 1 C at 1.53 Å", "C6": "2 H at 1.09 Å (106° apart) and 2 C at 1.49 and 1.53 Å (C–C–C 114°)", "C7 and C9": "1 N at 1.37 Å and 2 C at 1.39 to 1.41 Å", "C8, C10, C11 and C12": "1 H at 1.08 to 1.09 Å and 2 C at 1.38 to 1.41 Å (C–C–C 115 to 122°)", "N1": "3 C (1 at 1.36, 1 at 1.38 and 1 at 1.45 Å)", "N2": "2 C at 1.33 and 1.38 Å (108° apart) and 1 Cd at 2.24 Å", "N3": "2 N at 1.30 and 1.33 Å (108° apart)", "N4": "1 N at 1.33 Å and 2 C at 1.37 and 1.45 Å", "N5": "1 N at 1.30 Å, 1 C at 1.37 Å (N–N–C 110°) and 1 Cd at 2.29 Å", "H1, H2, H3, H4, H5, H6, H7, H8, H9, H10, H11, H12 and H13": "1 C at 1.08 to 1.09 Å", "I1 and I2": "1 Cd at 2.70 to 2.73 Å"}, "lowest_mixture_of_other_formulas": [{"formula": "C", "share_of_atoms": 0.348}, {"formula": "Cd(NH3)2I2", "space_group": "C2/m", "share_of_atoms": 0.333, "formation_energy_eV_per_atom": -0.53, "structure_is_by_analogy": true}, {"formula": "NH3", "space_group": "P2_13", "share_of_atoms": 0.242, "formation_energy_eV_per_atom": -0.365, "structure_is_from": "the Materials Project"}, {"formula": "C3H6N6", "space_group": "P2_1/c", "share_of_atoms": 0.076, "formation_energy_eV_per_atom": -0.23}], "energy_above_that_mixture_meV_per_atom": 212}, "structure": {"cell": {"a": 7.717, "b": 9.921, "c": 11.088, "alpha": 78.42, "beta": 86.73, "gamma": 78.69}, "sites": [["Cd", "2i", 0.2293, 0.2224, 0.2629], ["C", "2i", 0.0088, 0.2201, 0.7648], ["C", "2i", 0.0785, 0.8252, 0.537], ["C", "2i", 0.1234, 0.8349, 0.4157], ["C", "2i", 0.1279, 0.2463, 0.5469], ["C", "2i", 0.247, 0.4655, 0.5502], ["C", "2i", 0.2858, 0.3057, 0.5631], ["C", "2i", 0.3015, 0.6731, 0.1705], ["C", "2i", 0.351, 0.3998, 0.8973], ["C", "2i", 0.3808, 0.5316, 0.1775], ["C", "2i", 0.3922, 0.7823, 0.1276], ["C", "2i", 0.4331, 0.2578, 0.9066], ["C", "2i", 0.4416, 0.5077, 0.8555], ["N", "2i", 0.008, 0.2101, 0.6366], ["N", "2i", 0.0774, 0.2241, 0.4412], ["N", "2i", 0.1048, 0.5366, 0.2362], ["N", "2i", 0.1309, 0.6684, 0.2086], ["N", "2i", 0.2525, 0.454, 0.2178], ["H", "2i", 0.0115, 0.8784, 0.1769], ["H", "2i", 0.1346, 0.2427, 0.786], ["H", "2i", 0.146, 0.8511, 0.6093], ["H", "2i", 0.1525, 0.4985, 0.6204], ["H", "2i", 0.1927, 0.5165, 0.4601], ["H", "2i", 0.2332, 0.8701, 0.3624], ["H", "2i", 0.2133, 0.4241, 0.9256], ["H", "2i", 0.3446, 0.2566, 0.6523], ["H", "2i", 0.3304, 0.8916, 0.1197], ["H", "2i", 0.3685, 0.5024, 0.5606], ["H", "2i", 0.3566, 0.1773, 0.943], ["H", "2i", 0.3846, 0.2739, 0.4943], ["H", "2i", 0.3797, 0.6167, 0.8498], ["I", "2i", -0.0001, 0.1831, 0.1001], ["I", "2i", 0.4439, 0.9388, 0.7174]], "relaxed_in": "r²SCAN+rVV10", "before_relaxation": {"source": "a measured one from the Crystallography Open Database", "space_group": "P-1", "cell": {"a": 7.832, "b": 10.066, "c": 11.233, "alpha": 78.85, "beta": 86.02, "gamma": 77.54}, "sites": [["Cd", "2i", 0.2224, 0.2301, 0.2567], ["C", "2i", 0.0056, 0.2136, 0.7573], ["C", "2i", 0.0794, 0.8202, 0.5435], ["C", "2i", 0.1244, 0.8312, 0.4248], ["C", "2i", 0.1246, 0.2411, 0.5414], ["C", "2i", 0.2549, 0.4494, 0.5479], ["C", "2i", 0.2851, 0.2927, 0.559], ["C", "2i", 0.2994, 0.672, 0.1756], ["C", "2i", 0.3578, 0.4082, 0.8916], ["C", "2i", 0.3726, 0.5321, 0.1785], ["C", "2i", 0.3924, 0.7766, 0.1365], ["C", "2i", 0.4357, 0.2676, 0.8966], ["C", "2i", 0.4509, 0.5113, 0.8544], ["N", "2i", 0.0058, 0.2062, 0.6294], ["N", "2i", 0.0744, 0.2249, 0.4359], ["N", "2i", 0.0983, 0.5441, 0.2373], ["N", "2i", 0.1287, 0.6724, 0.2138], ["N", "2i", 0.2439, 0.4591, 0.2166], ["H", "2i", 0.0149, 0.8726, 0.1941], ["H", "2i", 0.1192, 0.2258, 0.7772], ["H", "2i", 0.143, 0.8402, 0.6023], ["H", "2i", 0.1687, 0.4786, 0.6078], ["H", "2i", 0.2143, 0.4933, 0.4684], ["H", "2i", 0.2238, 0.8586, 0.3868], ["H", "2i", 0.2402, 0.4322, 0.9139], ["H", "2i", 0.3297, 0.2494, 0.6388], ["H", "2i", 0.3417, 0.8697, 0.133], ["H", "2i", 0.3626, 0.4748, 0.5607], ["H", "2i", 0.3678, 0.2018, 0.9236], ["H", "2i", 0.3741, 0.2642, 0.4993], ["H", "2i", 0.3997, 0.6043, 0.8512], ["I", "2i", 0.0051, 0.188, 0.0966], ["I", "2i", 0.4525, 0.9268, 0.7243]]}}, "measured": ["Measured at 290 K: a = 7.832 Å, b = 10.066 Å, c = 11.233 Å, α = 78.85°, β = 86.02° and γ = 77.54° (Wang and Niu, Acta Crystallographica E, 2011; COD 2230965). The relaxed volume is 3.9% smaller. In the measured cell, the relaxed fractional coordinates put every atom but H within 0.17 Å of its measured place, and every H within 0.32 Å. A measured place of H is often rough, above all where it was found with X-rays, which hardly see H and put it too near the atom that it is bonded to."], "notes_on_the_results": {"notes": ["DFT reaches this structure both by itself and after a learned potential has taken the relaxation's first steps. No distortion of lower symmetry was looked for, except any that an order of spins or orbitals brings, so the crystal may be unstable against one.", "The strongest bonds, judged by their lengths, form separate Cd₂C₂₄N₁₀H₂₆I₄ groups, and the shortest contact between those is H–H at 2.37 Å. Between atoms other than H it is C–C at 3.34 Å.", "No moments survive from a start with parallel spins.", "The band gap is indirect, from the zone-boundary point k = (0.5, 0.5, 0) to Γ. The least direct gap lies at Γ. Here k is in the reciprocal axes of the conventional cell.", "Its band edges weren't searched for again with spin–orbit coupling, so its gap with that may be too wide."]}, "run_times": {"relaxation_and_ground_state": ["The learned potential PET-MAD, first guess at the structure, which DFT may not use (66 atoms): 55 s on 4 vCPUs (AMD EPYC).", "r²SCAN+rVV10 single point, 3 runs (66 atoms): from 8 s (8 k-points) to 19 s (12 k-points, spin-polarised) on 16 vCPUs, summing to 45 s.", "r²SCAN+rVV10 relaxation, 3 runs (66 atoms): from 42 s (60 k-points, 2 steps) to 1.8 min (12 k-points, 14 steps) on 16 vCPUs (Intel Xeon), summing to 3.2 min.", "r²SCAN+rVV10 single point with band energies, 2 runs (66 atoms, 12 k-points): 33 s (bands at 29 k-points) and 46 s (bands at 65 k-points) on 16 vCPUs.", "r²SCAN+rVV10+SOC single point with band energies (66 atoms, 8 k-points, bands at 12 k-points): 18 s on 16 vCPUs (AMD EPYC).", "Together these used 92 vCPU-minutes."]}}